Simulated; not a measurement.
{"formula": "Bi4O3(BO3)2", "space_group": "P2_1/c", "property": "relaxed structure and ground state", "method": {"name": "revPBE+D3", "program": "dft", "in_general": "The crystal is relaxed with density functional theory in a plane-wave PAW code, using revPBE+D3, with spin. That is revPBE, a GGA functional, with the D3(BJ) correction for dispersion forces. DFT starts from a learned potential's guess (PET-MAD or PET-OMat) where that lies near the starting structure, and from the starting structure too where the guess goes far. A few collinear magnetic orders are tried wherever a moment survives, and the relaxation keeps the starting symmetry unless such an order lowers it. All this is at 0 K, for perfectly ordered crystals, without zero-point energy, spin–orbit coupling or a Hubbard U.", "caveats": ["Spin–orbit coupling, which is left out, may narrow this gap. In our tests on 266 insulators with bismuth, pooled over methods from PBE and r²SCAN to hybrids and G₀W₀, it took 0.45 eV off the gap in the median, and up to 1.7."]}, "values": {"volume_Å3_per_atom": 13.68, "density_g_per_cm3": 8.1, "formation_energy_eV_per_atom": -1.64, "band_gap_eV": 2.95, "least_direct_gap_eV": 2.95, "magnetic_order": "none"}, "structure": {"cell": {"a": 11.232, "b": 6.552, "c": 11.157, "beta": 90.26}, "sites": [["Bi", "4e", -0.0004, 0.0692, 0.1602], ["Bi", "4e", 0.155, 0.5527, 0.0178], ["Bi", "4e", 0.3051, 0.0405, 0.9939], ["Bi", "4e", 0.4905, 0.0188, 0.3467], ["B", "4e", 0.249, 0.2341, 0.7657], ["B", "4e", 0.2758, 0.7523, 0.246], ["O", "4e", 0.0029, 0.593, 0.888], ["O", "4e", 0.1145, 0.6066, 0.5059], ["O", "4e", 0.1633, 0.6781, 0.2213], ["O", "4e", 0.1735, 0.2265, 0.8655], ["O", "4e", 0.2091, 0.1859, 0.1581], ["O", "4e", 0.3118, 0.6996, 0.8616], ["O", "4e", 0.3554, 0.7255, 0.6504], ["O", "4e", 0.3631, 0.1615, 0.7826], ["O", "4e", 0.4243, 0.1641, 0.5147]], "relaxed_in": "revPBE+D3", "starting_structure": "a measured one from the Crystallography Open Database", "before_relaxation": {"space_group": "P2_1/c", "cell": {"a": 11.107, "b": 6.627, "c": 11.044, "beta": 91.04}, "sites": [["Bi", "4e", 0.0022, 0.0768, 0.1592], ["Bi", "4e", 0.157, 0.5622, 0.0187], ["Bi", "4e", 0.3053, 0.0476, 0.9915], ["Bi", "4e", 0.492, 0.0177, 0.3469], ["B", "4e", 0.2514, 0.2352, 0.7668], ["B", "4e", 0.2712, 0.742, 0.2476], ["O", "4e", 0.0024, 0.6053, 0.8942], ["O", "4e", 0.1194, 0.6055, 0.502], ["O", "4e", 0.16, 0.6795, 0.2197], ["O", "4e", 0.1788, 0.2291, 0.8674], ["O", "4e", 0.2108, 0.1861, 0.1593], ["O", "4e", 0.3112, 0.7092, 0.8597], ["O", "4e", 0.353, 0.7461, 0.6465], ["O", "4e", 0.3642, 0.1565, 0.7818], ["O", "4e", 0.4203, 0.1528, 0.5125]]}}, "measured": ["Measured at an unlisted temperature: a = 11.107 Å, b = 6.627 Å, c = 11.044 Å and β = 91.04° (Hyman and Perloff, Acta Crystallographica B, 1972; COD 2105402). The relaxed volume is 1.0% larger. In the measured cell, the relaxed fractional coordinates put every atom within 0.15 Å of its measured place."], "notes_on_the_results": {"notes": ["Relaxed Bi₄O₃(BO₃)₂: space group P2_1/c, 60 atoms in the primitive cell, 13.68 Å³ per atom, 8.10 g/cm³", "Neighbours: Bi1 and Bi3 have 7 O at 2.26 to 2.76 Å [more O from 3.22 Å]. Bi2 has 7 O at 2.25 to 2.93 Å [1 more O at 3.06 Å]. Bi4 has 6 O at 2.17 to 2.63 Å [1 more O at 3.10 Å]. B1 and B2 have 3 O at 1.38 to 1.40 Å. O1 has 4 Bi (1 at 2.25, 2 at 2.28 and 1 at 2.75 Å). O2 has 4 Bi at 2.26 to 2.45 Å. O3 and O7 have 1 B at 1.38 to 1.40 Å and 2 Bi at 2.37 to 2.53 Å. O4 has 1 B at 1.40 Å and 3 Bi (1 at 2.39, 1 at 2.74 and 1 at 2.76 Å). O5 has 1 B at 1.38 Å and 3 Bi (1 at 2.33, 1 at 2.48 and 1 at 2.93 Å). O6 and O8 have 1 B at 1.38 to 1.39 Å and 3 Bi at 2.47 to 2.68 Å. O9 has 3 Bi (1 at 2.17, 1 at 2.23 and 1 at 2.36 Å). The shortest Bi–B distance is 2.91 Å and Bi–Bi 3.43 Å.", "Formation energy: −1.640 eV per atom, from rhombohedral Bi (space group R-3m), α-rhombohedral B (space group R-3m) and O₂ molecules.", "Magnetism: no moments survive from a start with parallel spins.", "Band gap (revPBE+D3): 2.95 eV, direct, at Γ. Spin–orbit coupling, which is left out, may narrow this gap. In our tests on 266 insulators with bismuth, pooled over methods from PBE and r²SCAN to hybrids and G₀W₀, it took 0.45 eV off the gap in the median, and up to 1.7."]}, "run_times": {"this_calculation": ["The learned potential PET-MAD, first guess at the structure, which DFT may not use (60 atoms): 16 s on 4 vCPUs (AMD EPYC).", "revPBE+D3 single point, 2 runs (60 atoms): 35 s (12 k-points, spin-polarised) and 49 s (54 k-points) on 16 vCPUs.", "revPBE+D3 relaxation (60 atoms, 12 k-points, 8 steps): 27 s on 16 vCPUs (Intel Xeon).", "revPBE+D3 single point with band energies, 2 runs (60 atoms, 12 k-points): 10 s (bands at 5 k-points) and 41 s (bands at 45 k-points) on 16 vCPUs (AMD EPYC).", "s-dftd3, D3 dispersion energies at several volumes (60 atoms): 1 s on 4 vCPUs (AMD EPYC).", "Together these used 44 vCPU-minutes."]}}